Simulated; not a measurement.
{"material": "amorphous Al₃₈Y₂₃Si₂₁B₁₈ oxide", "family": "silicate glasses and oxynitrides", "design": {"base": "Al", "second": "Si", "second_percent": 21, "third": "Y", "third_percent": 23, "fourth": "B", "fourth_percent": 18, "nitrogen": 0}, "nominal_atomic_percent": {"Al": 14.59, "B": 6.91, "O": 61.61, "Si": 8.06, "Y": 8.83}, "method": "The learned potential PET-MAD-S 1.6 cooled 6 melts of about 99 atoms (starting temperature 4000 to 4500 K) at 110 to 120 K/ps, with its pressure corrected to DFT's, to 45% of their starting temperature, and then to 300 K in a few ps. r²SCAN+rVV10 then relaxed each glass's atoms and volume at 0 K. Springs kept the hot anions from pairing. So fast a quench leaves more disorder than a real glass has, and the composition may really crystallise or unmix. VASP then calculated the cells in r²SCAN+rVV10 at one k-point, without spin. A cell counts as relaxed if no force is over 0.15 eV/Å. A learned potential proposes how the ions follow a strain or a field, and directions in which it slides are pinned. That can leave one cell's modulus a fifth too high. The moduli are Voigt's averages, an upper bound. Neighbours are counted within 1.32 times the cation's usual distance to its three nearest anions, and their means are over the cations. The mean bond length averages each kind of bond's median. The formation energy is from the elements' crystals and molecules, whose runs had their own cutoff and k-meshes, with no correction. The electrons' responses are plain r²SCAN's. The spectrum is of independent electrons on a finer mesh, with the empty bands raised by HSE06's shift. Tauc's line is fitted where α is 30,000 to 200,000 per cm, and no gap is given where it ends well below the cells' lowest transitions. The index is at 633 nm, from ε∞ in a finite field, with that spectrum's dispersion.", "check_against_measurements": {"summary": "Against measurements on dense films and bulk glasses of oxides and oxynitrides, this method's mean error, and its root-mean-square error in a change, were: density 1% low and 5% (45 cases); Young's modulus 18% low and 21% (29 cases); index 1% high and 3% (34 cases); dielectric constant κ 3% low and 37% (76 cases); Tauc gap 13% low and 23% (31 cases, and 1 with no value). Over amorphous materials of all sorts, they were 1% high and 2% for 50 bond lengths, and 1% high and 13% for 53 coordination numbers. No formation energy or thermal conductivity was compared.", "properties": {"density": {"bar": "met", "least_change_taken_as_resolved": "12%"}, "Young's modulus": {"bar": "missed, with an error in a change of 21% (23% among films), against a bar of 11% and 64% for predicting no change", "least_change_taken_as_resolved": "26%"}, "refractive index": {"bar": "missed, with an error in a change of 4.1% among films, against a bar of 3.5% and 19% for predicting no change", "least_change_taken_as_resolved": "7%"}, "dielectric constant κ": {"bar": "missed, with an error in a change of 37% (45% among films), against a bar of 15% and 90% for predicting no change", "least_change_taken_as_resolved": "45%"}, "Tauc gap": {"bar": "missed, with an error in a change of 23%, against a bar of 9% and 39% for predicting no change", "least_change_taken_as_resolved": "26%"}, "mean bond length": {"bar": "missed, with an error in a change of 2.7% among films, against a bar of 2% and 22% for predicting no change", "least_change_taken_as_resolved": "4%"}, "mean coordination number": {"bar": "missed, with an error in a change of 13% (15% among films), against a bar of 10% and 69% for predicting no change", "least_change_taken_as_resolved": "17%"}}}, "density_g_per_cm3": {"mean": 3.336, "standard_error": 0.05, "cells": 6}, "youngs_modulus_gpa": {"mean": 95.699, "standard_error": 4.721, "cells": 6}, "refractive_index": {"mean": 1.684, "standard_error": 0.013, "cells": 4}, "static_dielectric_constant": {"mean": 8.442, "standard_error": 0.446, "cells": 4}, "tauc_gap_ev": {"mean": 6.289, "standard_error": 0.03, "cells": 4}, "mean_coordination": {"mean": 4.605, "standard_error": 0.048, "cells": 6}, "mean_bond_length_angstrom": {"mean": 1.889, "standard_error": 0.009, "cells": 6}, "formation_energy_ev_per_atom": {"mean": -3.204, "standard_error": 0.008, "cells": 6}, "reuss_lower_bound_on_youngs_modulus_gpa": 79.22, "neighbours": {"Al": {"O": {"number": 4.414, "median_distance_angstrom": 1.789}}, "B": {"O": {"number": 3.122, "median_distance_angstrom": 1.383}}, "O": {"Al": {"number": 1.049, "median_distance_angstrom": 1.789}, "B": {"number": 0.35, "median_distance_angstrom": 1.383}, "Si": {"number": 0.525, "median_distance_angstrom": 1.629}, "Y": {"number": 0.945, "median_distance_angstrom": 2.333}}, "Si": {"O": {"number": 4.0, "median_distance_angstrom": 1.629}}, "Y": {"O": {"number": 6.654, "median_distance_angstrom": 2.333}}}, "spectrum": {"note": "Near and below the gap it includes the defect states that so fast a quench leaves.", "photon_energy_ev": [5.3, 5.8, 6.3, 6.8, 7.3, 7.8, 8.3, 8.8, 9.3], "epsilon_2": [0.0, 0.004, 0.029, 0.133, 0.379, 0.724, 1.33, 1.87, 2.254]}, "notes_on_the_results": {"remarks": ["HSE06's highest filled and lowest empty levels at Γ, which may be a defect's, lie 5.72, 5.37, 5.98, 5.68 eV apart in the cells. It puts the six levels on each side of the gap 1.20 eV further apart, on average, than r²SCAN does.", "Tauc's line is fitted to the cells' mean r²SCAN spectrum of independent electrons, raised by that much, where α is 30,000 to 200,000 cm⁻¹. α first reaches 10,000 cm⁻¹ at 6.50 eV and 100,000 cm⁻¹ at 7.60 eV.", "The cells' own indices are 1.667, 1.663, 1.687, 1.720, and those cells' mean density is 3.357 g/cm³."]}, "run_times": ["melt and quench on the learned potential PET-MAD-S 1.6 (with VASP's single points, to correct its pressure), 6 runs (99 atoms): 2,499 to 7,925 s each on 4 vCPUs (AMD EPYC, Intel Xeon).", "r²SCAN+rVV10 relaxation in VASP, 6 runs (99 atoms): 199 to 1,339 s each on 16 vCPUs (AMD EPYC, Intel Xeon).", "r²SCAN response to a field in VASP, 4 runs (99 atoms): 855 to 1,438 s each on 16 vCPUs (AMD EPYC, Intel Xeon).", "r²SCAN+rVV10 force constants in VASP, 4 runs (99 atoms): 439 to 877 s each on 16 vCPUs (AMD EPYC, Intel Xeon).", "r²SCAN+rVV10 elastic constants in VASP, 6 runs (99 atoms): 618 to 1,548 s each on 16 vCPUs (AMD EPYC, Intel Xeon).", "HSE06 levels in VASP, 4 runs (99 atoms): 167 to 265 s each on 16 vCPUs (AMD EPYC).", "r²SCAN optical spectrum in VASP, 4 runs (99 atoms): 470 to 594 s each on 16 vCPUs (AMD EPYC, Intel Xeon)."]}